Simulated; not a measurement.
{"formula": "Zr5Ga4", "space_group": "P6_3/mcm", "property": "thermal expansion", "method": {"name": "harmonic phonons by finite displacements in r²SCAN", "program": "Our DFT code for the forces and phonopy 4.13 for the interpolation, with our own scripts for the force constants and sums", "known_error": "In our tests of r²SCAN, 11 of 136 crystals with a measured structure had an imaginary mode, and in 7 crystals whose lowest mode was at 20i to 73i cm⁻¹, VASP's lay within 9 cm⁻¹ of it."}, "notes": ["Its magnetic state has less symmetry than its space group, as has any distortion that comes with it, which can split modes, and where it makes two kinds of one named point, the softer is listed.", "The electrons are smeared by 0.15 eV, which weakens any anomaly that comes from the Fermi surface.", "The k-points can move a metal's low modes far: in our tests a denser mesh raised one by half in one metal, and made a large imaginary one real in another.", "The spectrum is that of this magnetic state, and weak moments that the real metal lacks could hide an instability."], "caution": "The crystal's structure or ground state is in some doubt; see the notes after the results.", "structure": {"cell": {"a": 8.378, "c": 5.759}, "sites": [["Zr", "4d", "1/3", "2/3", 0], ["Zr", "6g", 0.2746, 0, 0.25], ["Ga", "2b", 0, 0, 0], ["Ga", "6g", 0.6206, 0, 0.25]], "relaxed_in": "r²SCAN", "starting_structure": "a calculated one from the Materials Project"}, "values": {"mean_linear_expansion_at_300_K_1e-6_per_K": null}, "ground_state": {"method": "r²SCAN", "program": "our DFT code", "energy_above_hull_meV_per_atom": 49, "magnetic_order": "antiferromagnetic"}, "notes_on_the_results": {"notes": ["No expansion was calculated, since the quasi-harmonic approximation needs every phonon to be real.", "There are imaginary modes at 1 of the 4 wavevectors that were calculated. The lowest calculated mode is 23i cm⁻¹ at M. It has 51% of its kinetic energy on Zr and 49% on Ga, and moves the atoms mostly along c. So in r²SCAN the crystal would distort at 0 K, but that functional can invent such a mode in a magnetic metal. In our test it gave a stable ferromagnet (hcp Co) a mode of about 250i cm⁻¹ in two codes, where PBEsol has a real one at 266 cm⁻¹.", "The remaining notes are on the crystal's structure and ground state.", "Only some starts reach its moments, and DFT often gives such a metal moments that the real one lacks, so this one's may not be real."]}, "run_times": {"this_property": ["Our DFT code, r²SCAN single point, 20 runs (36 atoms, spin-polarised): from 91 s to 19 min (both of those: 144 k-points) on 16 vCPUs, summing to 4.0 h.", "Our DFT code, r²SCAN single point, 49 runs (72 atoms, spin-polarised): from 7.9 min (72 k-points) to 56 min (120 k-points) on 32 vCPUs, summing to 19 h.", "phonopy, phonon spectrum and thermal properties from given force constants (18 atoms): 2 s on 4 vCPUs (AMD EPYC).", "phonopy, phonon density of states from given force constants (18 atoms): 2 s on 4 vCPUs (AMD EPYC).", "Together these used 657 vCPU-hours."]}}